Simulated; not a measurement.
{"formula": "C8H6F3N5O2", "space_group": "P-1", "property": "refractive index and optical absorption", "method": {"name": "r²SCAN+rVV10 by independent particles, moved to HSE06's gap, without excitons, local fields, phonons or spin–orbit coupling", "program": "dft", "known_error": "In our tests on three crystals of molecules or rare-gas atoms the refractive index was 6 to 9% too high, partly because their relaxed cells are denser than the measured ones."}, "notes": ["Local fields, which are strong in a molecule or a molecular ion, would lower the index most along its bonds, and can halve the birefringence, though they hardly changed a carbonate's.", "The onsets rest on HSE06's gap, which is too narrow in such crystals, and leave out excitons, which lower a real edge and so take back much of that error, or reverse it. In our two tests, that gap lay 0.3 and 0.4 eV above the measured edge of absorption.", "Coordinates of k are in the reciprocal axes of the conventional cell.", "The remaining notes are on the crystal's structure and ground state.", "In a crystal of molecules, the gap in r²SCAN+rVV10 was typically 35 to 45% narrower than by G₀W₀ in our tests."], "values": {"refractive_index_at_long_wavelengths": 1.7, "electronic_permittivity": 2.9, "refractive_index_at_589_nm": 1.74, "refractive_index_at_589_nm_by_polarisation": {"at 50° from b": 1.45, "at 40° from b": 1.79, "at 44° from c": 1.95}, "birefringence_at_long_wavelengths": 0.445, "birefringence_at_589_nm": 0.499, "abbe_number": 24, "onset_of_direct_absorption_at_1_per_μm_eV": 4.58, "onset_above_band_gap_eV": 0.25, "onset_of_direct_absorption_at_10_per_μm_eV": 4.63, "direct_absorption_at_589_nm_per_μm": 0, "efficiency_of_an_ideal_solar_cell_0.5_μm_thick_by_direct_absorption_percent": 0.0}, "structure": {"cell": {"a": 4.588, "b": 9.172, "c": 11.75, "alpha": 92.4, "beta": 100.97, "gamma": 93.25}, "sites": [["C", "2i", 0.0133, 0.3325, 0.1576], ["C", "2i", 0.09, 0.1897, 0.3249], ["C", "2i", 0.1811, 0.3045, 0.2649], ["C", "2i", 0.2421, 0.7567, 0.8889], ["C", "2i", 0.3539, 0.6921, 0.4097], ["C", "2i", 0.3233, 0.8707, 0.8249], ["C", "2i", 0.4426, 0.8333, 0.3531], ["C", "2i", 0.4263, 0.7293, 0.9998], ["H", "2i", 0.079, 0.4238, 0.1101], ["H", "2i", 0.0306, 0.2261, 0.8013], ["H", "2i", 0.2019, 0.1608, 0.4099], ["H", "2i", 0.2269, 0.9787, 0.6716], ["H", "2i", 0.379, 0.3726, 0.3024], ["H", "2i", 0.5189, 0.9444, 0.8529], ["O", "2i", 0.2728, 0.8696, 0.2644], ["O", "2i", 0.3171, 0.1034, 0.5955], ["N", "2i", 0.1582, 0.8927, 0.7214], ["N", "2i", 0.2294, 0.2616, 0.8589], ["N", "2i", 0.3185, 0.1944, 0.955], ["N", "2i", 0.3668, 0.6207, 0.0678], ["N", "2i", 0.4118, 0.3719, 0.8428], ["F", "2i", 0.1203, 0.6153, 0.3446], ["F", "2i", 0.2814, 0.7254, 0.5136], ["F", "2i", 0.419, 0.3951, 0.5706]], "relaxed_in": "r²SCAN+rVV10", "starting_structure": "a measured one from the Crystallography Open Database"}, "ground_state": {"method": "r²SCAN+rVV10", "program": "dft", "energy_above_hull_meV_per_atom": 286, "magnetic_order": "none"}, "notes_on_the_results": {"notes": ["Every transition is moved up by 0.80 eV, which makes the least direct gap 4.57 eV, as in HSE06. The band gap in HSE06 is 4.33 eV, and without phonons nothing is absorbed between the two.", "The transition across r²SCAN+rVV10's least direct gap, at the zone-boundary point k = (0.5, −0.5, 0), is forbidden or nearly so: its Kane energy 2|p|²/m is under 0.01 eV. The first transition at that point whose mean Kane energy is 1 eV or more lies 0.07 eV higher. But absorption is strong just above that gap, so the transition across the least direct gap doesn't describe the edge.", "Some polarisation reaches 1 per μm at 4.57 eV, and at 4.71 eV all of them do, a spread of 0.14 eV. The first polarisation lies at 35° from a and the last at 45° from b, 89° apart.", "Up to 12 eV, the mean ε₂, smoothed by 0.1 eV, has 5 peaks, of which the lowest in energy and the most prominent are 3.1 at 4.8 eV, 2.5 at 6.1 eV, 3.0 at 7.4 eV and 1.1 at 9.5 eV.", "The remaining notes are on the crystal's structure and ground state.", "Its volume ends 10% smaller than in the measured structure from which it began. The calculation leaves out thermal and zero-point expansion."]}, "run_times": {"this_property": ["HSE06 single point with band energies (48 atoms, 12 k-points, bands at 4 k-points): 23 s on 16 vCPUs (AMD EPYC).", "r²SCAN+rVV10 single point with independent-particle optics (48 atoms, 40 k-points, 20-point k-mesh for the optics, 213 bands, k·p interpolation between the k-points): 38 s on 16 vCPUs (AMD EPYC).", "r²SCAN+rVV10 single point with independent-particle optics (48 atoms, 40 k-points, 1 k-point for the optics, 73 empty bands): 21 s on 16 vCPUs (AMD EPYC).", "Together these used 22 vCPU-minutes."]}}